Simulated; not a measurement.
{"formula": "NiSO4", "space_group": "Cmcm", "property": "relaxed structure and ground state", "method": {"name": "PBE0", "program": "dft", "in_general": "The crystal is relaxed with density functional theory in a plane-wave PAW code, using PBE0, a hybrid functional with a quarter of exact exchange, with spin. DFT starts from a learned potential's guess (PET-MAD or PET-OMat) where that lies near the starting structure, and from the starting structure too where the guess goes far. A few collinear magnetic orders are tried wherever a moment survives, and the relaxation keeps the starting symmetry unless such an order lowers it. All this is at 0 K, for perfectly ordered crystals, without zero-point energy, spin–orbit coupling, a Hubbard U or long-range dispersion forces. Here r²SCAN relaxes each crystal first and searches its magnetic orders. PBE0 then relaxes it again on a coarser k-mesh, and its energy is corrected to the usual mesh by the change that r²SCAN shows between the two. In HSE06, where we tested it, that leaves an error of about 2 meV per atom in an insulator, and up to 20 in a metal. Where both functionals give a crystal no moments and a gap of over 0.15 eV, and r²SCAN shows that the coarser mesh displaces its structure, that is corrected in the same way.", "caveats": ["Elemental Ni's magnetic order and energy are in doubt, since its d orbitals have several states. In our tests in HSE06, a ferromagnet of lower symmetry lay 0.05 eV per atom below the cubic one that was compared."]}, "notes": ["Elemental Ni's magnetic order and energy are in doubt, since its d orbitals have several states. In our tests in HSE06, a ferromagnet of lower symmetry lay 0.05 eV per atom below the cubic one that was compared."], "structure": {"cell": {"a": 5.153, "b": 7.897, "c": 6.384}, "sites": [["Ni", "4a", 0, 0, 0], ["S", "4c", 0, 0.349, 0.25], ["O", "8f", 0, 0.2489, 0.0598], ["O", "8g", 0.235, 0.4609, 0.25]], "relaxed_in": "PBE0", "starting_structure": "a measured one from the Crystallography Open Database", "before_relaxation": {"space_group": "Cmcm", "cell": {"a": 5.155, "b": 7.842, "c": 6.338}, "sites": [["Ni", "4a", 0, 0, 0], ["S", "4c", 0, 0.36, 0.25], ["O", "8f", 0, 0.25, 0.05], ["O", "8g", 0.25, 0.48, 0.25]]}}, "values": {"volume_Å3_per_atom": 10.82, "density_g_per_cm3": 3.96, "formation_energy_eV_per_atom": -1.506, "band_gap_eV": 5.79, "least_direct_gap_eV": 6.03, "magnetic_order": "antiferromagnetic", "net_spin_moment_μB_per_formula_unit": 0.0, "largest_atomic_spin_moment_μB": 1.74}, "measured": ["Measured at an unlisted temperature: a = 5.155 Å, b = 7.842 Å and c = 6.338 Å (Dimaras, Acta Crystallographica 10, 313, 1957; COD 2310561). The relaxed volume is 1.4% larger. In the measured cell, the relaxed fractional coordinates put every atom within 0.17 Å of its measured place. One S atom's 4 nearest O in the measured crystal lie at a mean of 1.56 Å, and in the relaxed one the same atoms lie at a mean of 1.47 Å. Either the calculation or the measurement may be at fault, since published coordinates are often much less sure than the cell."], "notes_on_the_results": {"notes": ["Relaxed NiSO₄: space group Cmcm, 12 atoms in the primitive cell, 10.82 Å³ per atom, 3.96 g/cm³", "Neighbours: Ni has 6 O (2 at 2.00 and 4 at 2.12 Å) [NiO₆ octahedron, angles 80 to 100°]. S has 4 O (2 at 1.45 and 2 at 1.50 Å). O1 has 1 S at 1.45 Å and 1 Ni at 2.00 Å (S–O–Ni 134°). O2 has 1 S at 1.50 Å and 2 Ni at 2.12 Å. The shortest Ni–Ni distance is 3.19 Å.", "DFT ends in this structure both from the starting structure and from a learned potential's guess. Those two relaxations were in r²SCAN, from whose result PBE0 went on.", "Formation energy: −1.506 eV per atom, from fcc Ni (space group Fm-3m, antiferromagnetic in the lowest state that our search found in PBE0, unlike the real metal), orthorhombic S₈ (space group Fddd) and O₂ molecules.", "Magnetism: antiferromagnetic, with no net moment. Spins are parallel out to 3.19 Å, and opposed in all of the Ni–Ni pairs at 4.71 Å and in none at 5.15 Å. The spins form alternating (010) layers, 3.9 Å apart. The moments within atomic spheres, whose radii are about 0.4 of each atom's shortest bond and so grow with it, are Ni ±1.74, O2 ±0.05 μB. r²SCAN searched the magnetic orders from ten collinear starts, and its best with opposed spins was then relaxed in PBE0, as were parallel spins. In PBE0 it lies 8.0 meV per Ni below them. In r²SCAN itself, the best order with opposed spins lies 16.4 meV per Ni below parallel spins.", "r²SCAN had relaxed the crystal to 10.63 Å³ per atom.", "Band gap (PBE0): 5.79 eV, indirect. The least direct gap is 6.03 eV. That is in the zone of the magnetic cell, which is twice as large as the crystal's primitive cell and folds its bands. On this structure r²SCAN's gap is 2.64 eV, and its least direct gap is 2.78 eV."]}, "run_times": {"this_calculation": ["r²SCAN single point, 19 runs: from 4 s (24 atoms, 24 k-points, spin-polarised, light settings) to 65 s (24 atoms, 144 k-points, spin-polarised) on 4 vCPUs, summing to 4.5 min.", "r²SCAN single point (24 atoms, 144 k-points, spin-polarised): 17 s on 16 vCPUs (Intel Xeon).", "r²SCAN relaxation, 2 runs (12 atoms, spin-polarised): 11 s (48 k-points, 5 steps) and 17 s (72 k-points, 7 steps) on 4 vCPUs (Intel Xeon 6975P-C).", "PBE0 single point, 2 runs (spin-polarised): 18 s (12 atoms, 48 k-points) and 29 s (24 atoms, 24 k-points) on 16 vCPUs.", "PBEsol+U single point, 2 runs (spin-polarised): 5 s (12 atoms, 3×3×3 k-mesh) and 6 s (24 atoms, 12 k-points) on 4 vCPUs (Intel Xeon).", "PBE0 single point, 2 runs (spin-polarised): 36 s (12 atoms, 48 k-points) and 89 s (24 atoms, 24 k-points) on 16 vCPUs.", "PBE0 relaxation, 2 runs (spin-polarised, 7 steps): 76 s (12 atoms, 48 k-points) and 2.1 min (24 atoms, 24 k-points) on 16 vCPUs (Intel Xeon).", "r²SCAN single point with band energies, 2 runs (24 atoms, 144 k-points, spin-polarised): 18 s (bands at 73 k-points) and 28 s (bands at 42 k-points) on 16 vCPUs (AMD EPYC).", "PBE0 single point with band energies (24 atoms, 36 k-points, bands at 5 k-points, spin-polarised): 38 s on 16 vCPUs (AMD EPYC).", "Together these used 2.5 vCPU-hours."]}}